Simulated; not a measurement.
{"material": "amorphous SiO₂/largely crystalline HfO₂ with an oxide layer of 75% Nb and 25% La", "family": "dipole layers between amorphous silica and largely crystalline hafnia", "design": {"dopant": "Nb", "codopant": "La", "share": 25}, "added_cations_1e14_per_cm2": {"La": 1.81, "Nb": 5.44}, "method": "Learned potentials made this structure. NEP89 quenched the two films, and PET-MAD relaxed them, and then, with every mass set to 25 u, melted the middle of the stack at 5000 K, held it at 3200 K for 4.5 ps, cooled it to 1400 K in 9 ps and then to 100 K, and relaxed it. r²SCAN at 500 eV (PAW, Γ point, dipole correction) then relaxed it for up to 12 steps, towards 0.12 eV/Å. Atoms tagged 0 stayed where the potentials put them, and those tagged 2 moved as one body. The undoped stacks' and crystalline oxides' values were calculated beforehand in the DFT code, with the same PAW files. A threshold shift is the vacuum step of a blank, which is the same stack with a layer of HfO₂, less this stack's.", "check_against_measurements": "This method missed its check: for six elements, differences between mean shifts were 0.32 V off, where 0.25 was allowed and predicting no change gives 0.44. That supports a large change's direction, and not its size. The other quantities are unchecked. No measured shift was compared for Nb.", "limits": "There is no silicon channel, gate metal or fixed charge, and the layer was put at the interface by hand. The potentials have no explicit long-range electrostatics. PET-MAD's energies favour large dipoles more than r²SCAN's do, so it probably exaggerates differences between layers. The slab's free faces can set its gap. The melt's height is fixed by an assumed volume for each oxide, which the added thickness mostly repeats.", "note": "This is one small glass. Its step scatters from glass to glass by 0.6 to 1.2 V, depending on the layer, so only the mean of many is a prediction. A state's shares are as the DFT code divides it among the atoms, and another division would give other shares.", "zero_of_the_shifts": "The blank only adds HfO₂ to HfO₂, which should shift nothing, yet its vacuum step lies 0.26 ± 0.05 V from that of the stack with no layer, for an unknown cause. So the zero of these shifts is unsure by about that much, and those from the blank were mostly more negative than the measured ones. This layer's mean shift is negative from the blank and positive from the stack with no layer, so the calculation doesn't show which way it moves a threshold.", "threshold_shift_of_all_cells_V": {"mean": -0.256, "standard_error": 0.071, "cells": 127, "mean_from_the_stack_with_no_layer": 0.009}, "r2SCAN": {"vacuum_step_hafnia_less_silica_eV": -1.173, "slab_gap_eV": 3.195, "highest_filled_state_shares": {"O": 0.95, "Si": 0.0, "Hf": 0.05, "La": 0.0, "Nb": 0.0}, "lowest_empty_state_shares": {"O": 0.33, "Si": 0.02, "Hf": 0.01, "La": 0.01, "Nb": 0.64}, "threshold_shift_V": -0.487, "largest_force_left_eV_per_angstrom": 0.1, "dopants": {"La": {"effective_coordination_number": 5.67, "oxygen_bond_angstrom": 2.438, "share_of_its_oxygens_on_Si": 0.25, "share_of_its_oxygens_on_Hf": 0.25}, "Nb": {"effective_coordination_number": 4.32, "oxygen_bond_angstrom": 1.888, "share_of_its_oxygens_on_Si": 0.3, "share_of_its_oxygens_on_Hf": 0.3}}, "Si_O_Si_bridges": 42, "oxygens_on_one_Si": 12, "O_O_bonds": 0}, "structure_from_the_learned_potentials": {"cell_angstrom": [10.5, 10.5, 30.0], "elements": "O O O O O O Si O O O O Si O Si O O O O O O Si Si O O O Si O O Si Si O O Si O O O Si Si O O O Si O Si O Si O O O O O Si Si Si O O Si Si O Si O Si O Si O O O Si O O O Si O Hf Hf O O Hf O Hf Hf O O Hf O O Hf O O O O O Hf Hf Hf O O O O O O Hf O Hf O O O Hf O Hf O Hf Hf Hf O O Hf O O O O O O Hf O O O O O O O O Hf O O O Hf Hf O O Hf Hf O O O La O O Nb O O O O Nb O Nb O O O Nb Nb O O La O O O O O Nb", "tags": "01110010100100101010101110010100001011001011010001100111001001001101110112221122112222222111111122212222122211122111112121111222112112212122211111111111111111111111111111", "positions_angstrom": [[5.513, 0.102, 5.799], [9.747, 0.667, 10.123], [10.316, 6.546, 12.597], [6.36, 7.036, 10.502], [1.048, 9.253, 6.563], [4.401, 6.578, 8.687], [4.353, 3.311, 9.96], [0.268, 1.223, 5.758], [5.846, 0.858, 12.804], [9.171, 1.807, 7.744], [7.974, 6.078, 5.63], [6.303, 3.8, 15.528], [6.774, 4.021, 6.608], [9.333, 6.546, 8.372], [8.26, 0.228, 12.217], [2.059, 8.61, 8.876], [1.428, 7.806, 11.215], [5.366, 3.629, 8.69], [9.66, 6.524, 9.969], [2.837, 3.448, 9.25], [5.162, 7.642, 9.605], [8.251, 4.642, 6.408], [4.77, 4.266, 11.262], [7.845, 6.655, 12.735], [7.056, 2.321, 15.592], [6.03, 10.327, 8.813], [4.247, 4.987, 6.645], [6.422, 0.069, 10.342], [10.263, 1.562, 8.896], [2.513, 8.732, 10.394], [8.074, 7.434, 7.817], [4.642, 2.486, 6.391], [9.298, 1.867, 6.124], [9.106, 3.44, 5.686], [0.4, 10.484, 12.51], [2.879, 0.58, 6.298], [6.738, 10.351, 11.919], [4.812, 4.785, 12.835], [4.71, 0.629, 8.272], [7.489, 8.835, 5.703], [3.178, 0.868, 13.13], [4.408, 0.924, 6.682], [3.255, 4.689, 13.369], [2.992, 1.166, 11.532], [7.22, 0.104, 7.76], [7.906, 1.952, 16.944], [5.75, 8.758, 8.576], [9.016, 5.047, 7.798], [2.831, 7.26, 6.742], [1.816, 2.279, 11.41], [2.573, 10.266, 10.835], [1.318, 0.357, 6.678], [1.547, 7.996, 7.469], [1.552, 3.418, 10.277], [5.637, 3.97, 13.994], [1.437, 4.812, 11.122], [7.268, 7.373, 6.383], [4.265, 6.544, 7.065], [6.336, 8.826, 12.411], [5.257, 3.793, 7.077], [1.049, 0.831, 8.215], [6.488, 7.214, 12.115], [5.643, 7.14, 6.423], [7.098, 10.354, 6.148], [4.247, 1.843, 10.708], [4.018, 8.182, 10.632], [0.276, 7.023, 7.751], [9.673, 10.345, 11.528], [5.27, 6.351, 12.794], [0.228, 3.027, 9.458], [8.124, 0.929, 5.486], [10.301, 7.401, 11.175], [3.418, 7.92, 19.685], [0.279, 2.019, 24.083], [0.28, 7.274, 24.082], [5.532, 3.173, 24.505], [9.748, 8.582, 14.418], [5.478, 3.525, 18.764], [9.033, 8.424, 24.506], [9.03, 9.859, 22.978], [0.155, 1.112, 20.489], [7.275, 9.681, 19.113], [2.024, 8.422, 24.508], [7.279, 7.276, 24.087], [7.279, 0.77, 22.497], [3.779, 0.77, 22.495], [2.03, 4.608, 22.985], [5.53, 8.424, 24.514], [9.03, 5.982, 24.455], [5.585, 4.809, 20.796], [3.677, 2.514, 18.759], [1.997, 10.228, 20.722], [5.279, 8.954, 19.296], [1.97, 9.154, 18.761], [7.279, 0.965, 20.253], [0.544, 7.852, 19.445], [7.283, 3.496, 22.69], [3.779, 6.021, 22.5], [0.282, 6.013, 22.502], [5.823, 7.265, 20.212], [0.281, 3.487, 22.693], [3.779, 7.272, 24.086], [5.526, 0.732, 24.452], [2.028, 9.857, 22.976], [1.743, 2.371, 20.297], [0.279, 8.737, 22.683], [2.032, 5.98, 24.456], [5.531, 4.613, 22.981], [7.44, 4.901, 15.84], [3.677, 1.151, 20.294], [9.08, 10.088, 20.916], [5.529, 9.861, 22.982], [9.033, 4.611, 22.984], [7.425, 5.951, 20.301], [8.913, 7.4, 20.884], [9.051, 4.833, 20.887], [2.069, 3.85, 18.817], [5.396, 10.181, 20.875], [2.027, 3.169, 24.513], [3.843, 5.01, 18.809], [3.78, 3.495, 22.696], [2.017, 5.178, 20.684], [1.286, 2.33, 17.522], [3.992, 6.152, 20.41], [2.252, 4.686, 16.672], [9.028, 0.73, 24.45], [3.78, 8.744, 22.697], [0.279, 0.763, 22.498], [7.208, 4.681, 18.685], [5.581, 2.126, 20.368], [7.278, 6.022, 22.502], [6.898, 1.882, 18.239], [9.093, 8.686, 19.409], [9.03, 3.172, 24.51], [5.528, 5.982, 24.454], [8.954, 2.032, 20.202], [7.28, 2.026, 24.079], [0.088, 6.053, 20.35], [7.279, 8.744, 22.695], [2.028, 0.727, 24.449], [3.778, 2.022, 24.081], [8.817, 5.069, 17.359], [1.833, 6.827, 14.368], [0.234, 4.912, 18.659], [6.246, 9.987, 15.286], [1.413, 9.566, 14.249], [0.703, 1.229, 15.141], [2.358, 7.632, 17.268], [8.915, 7.016, 14.388], [4.473, 6.535, 15.573], [9.743, 6.088, 15.77], [8.531, 6.827, 18.533], [0.706, 4.125, 13.902], [2.69, 6.383, 16.039], [3.988, 9.104, 14.62], [0.22, 0.924, 16.918], [9.094, 3.056, 17.17], [9.467, 8.761, 11.129], [1.362, 9.899, 16.799], [5.583, 8.2, 15.609], [1.428, 5.393, 12.969], [5.21, 3.772, 16.717], [0.091, 10.393, 18.833], [2.428, 2.841, 15.206], [5.481, 8.32, 17.38], [7.262, 7.513, 15.207], [3.746, 10.296, 18.769], [8.814, 0.59, 16.79], [4.175, 1.46, 15.56], [4.851, 0.33, 14.347]]}, "structure_after_r2SCAN": {"cell_angstrom": [10.5, 10.5, 30.0], "elements": "O O O O O O Si O O O O Si O Si O O O O O O Si Si O O O Si O O Si Si O O Si O O O Si Si O O O Si O Si O Si O O O O O Si Si Si O O Si Si O Si O Si O Si O O O Si O O O Si O Hf Hf O O Hf O Hf Hf O O Hf O O Hf O O O O O Hf Hf Hf O O O O O O Hf O Hf O O O Hf O Hf O Hf Hf Hf O O Hf O O O O O O Hf O O O O O O O O Hf O O O Hf Hf O O Hf Hf O O O La O O Nb O O O O Nb O Nb O O O Nb Nb O O La O O O O O Nb", "tags": "01110010100100101010101110010100001011001011010001100111001001001101110112221122112222222111111122212222122211122111112121111222112112212122211111111111111111111111111111", "positions_angstrom": [[5.513, 0.102, 5.799], [9.694, 0.702, 10.109], [10.201, 6.629, 12.527], [6.351, 7.067, 10.47], [1.048, 9.253, 6.563], [4.401, 6.578, 8.687], [4.334, 3.35, 9.934], [0.268, 1.223, 5.758], [5.787, 0.901, 12.771], [9.171, 1.807, 7.744], [7.974, 6.078, 5.63], [6.091, 3.925, 15.251], [6.774, 4.021, 6.608], [9.333, 6.546, 8.372], [8.231, 0.304, 12.239], [2.059, 8.61, 8.876], [1.364, 7.89, 11.195], [5.366, 3.629, 8.69], [9.623, 6.569, 9.958], [2.837, 3.448, 9.25], [5.137, 7.659, 9.597], [8.251, 4.642, 6.408], [4.668, 4.419, 11.135], [7.732, 6.621, 12.709], [6.721, 2.389, 15.307], [6.03, 10.327, 8.813], [4.247, 4.987, 6.645], [6.42, 0.088, 10.336], [10.263, 1.562, 8.896], [2.498, 8.782, 10.394], [8.074, 7.434, 7.817], [4.642, 2.486, 6.391], [9.298, 1.867, 6.124], [9.106, 3.44, 5.686], [0.395, 10.505, 12.421], [2.879, 0.58, 6.298], [6.714, 10.404, 11.921], [4.659, 4.93, 12.683], [4.71, 0.629, 8.272], [7.489, 8.835, 5.703], [3.129, 1.034, 13.13], [4.408, 0.924, 6.682], [3.126, 4.792, 13.251], [2.97, 1.243, 11.522], [7.22, 0.104, 7.76], [7.565, 2.024, 16.66], [5.75, 8.758, 8.576], [9.016, 5.047, 7.798], [2.831, 7.26, 6.742], [1.776, 2.331, 11.367], [2.61, 10.316, 10.839], [1.318, 0.357, 6.678], [1.547, 7.996, 7.469], [1.523, 3.461, 10.226], [5.514, 4.036, 13.717], [1.366, 4.886, 11.0], [7.268, 7.373, 6.383], [4.265, 6.544, 7.065], [6.341, 8.868, 12.403], [5.257, 3.793, 7.077], [1.049, 0.831, 8.215], [6.427, 7.261, 12.075], [5.643, 7.14, 6.423], [7.098, 10.354, 6.148], [4.249, 1.915, 10.733], [3.993, 8.203, 10.621], [0.276, 7.023, 7.751], [9.616, 10.394, 11.513], [5.126, 6.49, 12.705], [0.214, 3.044, 9.405], [8.124, 0.929, 5.486], [10.239, 7.493, 11.133], [3.045, 8.215, 19.361], [-0.118, 2.338, 23.711], [-0.118, 7.593, 23.71], [5.134, 3.491, 24.133], [9.656, 8.659, 14.323], [5.127, 3.803, 18.448], [8.636, 8.742, 24.134], [8.633, 10.178, 22.606], [-0.218, 1.415, 20.122], [6.892, 9.943, 18.768], [1.627, 8.74, 24.136], [6.882, 7.594, 23.715], [6.881, 1.088, 22.125], [3.381, 1.088, 22.123], [1.632, 4.927, 22.613], [5.132, 8.742, 24.142], [8.632, 6.3, 24.083], [5.196, 5.094, 20.415], [3.324, 2.809, 18.413], [1.614, 10.514, 20.361], [4.905, 9.234, 18.966], [1.61, 9.432, 18.437], [6.914, 1.238, 19.913], [0.171, 8.124, 19.063], [6.885, 3.815, 22.318], [3.382, 6.34, 22.128], [-0.115, 6.331, 22.13], [5.431, 7.562, 19.922], [-0.116, 3.805, 22.321], [3.381, 7.591, 23.714], [5.129, 1.05, 24.08], [1.631, 10.176, 22.604], [1.41, 2.648, 20.003], [-0.118, 9.055, 22.311], [1.635, 6.298, 24.084], [5.134, 4.931, 22.609], [7.282, 4.956, 15.555], [3.311, 1.436, 19.942], [8.701, 10.389, 20.537], [5.132, 10.179, 22.61], [8.636, 4.929, 22.612], [7.039, 6.254, 19.941], [8.518, 7.725, 20.529], [8.652, 5.143, 20.53], [1.72, 4.124, 18.516], [5.024, 10.487, 20.523], [1.63, 3.487, 24.141], [3.498, 5.339, 18.412], [3.382, 3.814, 22.324], [1.639, 5.482, 20.308], [0.926, 2.55, 17.287], [3.615, 6.45, 20.047], [1.939, 4.827, 16.423], [8.631, 1.048, 24.078], [3.383, 9.062, 22.325], [-0.119, 1.081, 22.126], [6.87, 4.906, 18.36], [5.211, 2.419, 20.031], [6.881, 6.341, 22.13], [6.545, 2.088, 17.933], [8.721, 8.98, 19.035], [8.632, 3.49, 24.138], [5.13, 6.3, 24.082], [8.579, 2.335, 19.87], [6.882, 2.344, 23.707], [-0.319, 6.357, 19.982], [6.881, 9.062, 22.324], [1.631, 1.046, 24.077], [3.381, 2.34, 23.709], [8.567, 5.163, 17.145], [1.732, 6.93, 14.212], [-0.144, 5.093, 18.36], [6.135, 10.07, 15.301], [1.345, 9.632, 14.224], [0.453, 1.427, 14.878], [2.108, 7.9, 16.923], [8.82, 7.095, 14.296], [4.324, 6.626, 15.369], [9.632, 6.129, 15.646], [8.267, 7.0, 18.237], [0.563, 4.199, 13.756], [2.55, 6.509, 15.881], [3.94, 9.218, 14.43], [-0.169, 1.212, 16.602], [8.814, 3.077, 16.881], [9.367, 8.824, 11.086], [1.072, 10.184, 16.552], [5.467, 8.252, 15.43], [1.299, 5.466, 12.842], [4.933, 3.979, 16.376], [-0.291, 10.671, 18.488], [2.303, 2.917, 15.056], [5.228, 8.317, 17.189], [7.188, 7.606, 15.152], [3.4, 10.577, 18.419], [8.45, 0.667, 16.488], [3.969, 1.482, 15.585], [4.793, 0.466, 14.353]]}, "run_times": ["melt and quench of 2 cells with the learned potential PET-MAD, 64 runs (170 atoms): 2,543 to 5,488 s each on 4 vCPUs (AMD EPYC, Intel Xeon).", "r²SCAN relaxation, 128 runs (170 atoms): 110 to 845 s each on 16 vCPUs (AMD EPYC, Intel Xeon).", "HSE06 single point, 4 runs (170 atoms): 463 to 545 s each on 16 vCPUs (AMD EPYC)."]}